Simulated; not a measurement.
{"formula": "La2ZrAg", "space_group": "P4/mmm", "property": "orbital make-up of the electronic states", "method": {"name": "r²SCAN, with Löwdin's projections of the states", "program": "our DFT code", "known_error": "In our tests on 61 crystals, our DFT code and VASP agreed within 0.05 eV on a centre and 1 point on a share nine times in ten, but another choice of orbitals often changes a share by 10 to 60% of itself, and typically moves a centre by 0.1 eV, or by 0.3 for an early metal's d and 0.7 for a metal's p."}, "notes": ["Our DFT code projects the states on free atoms' orbitals, made orthogonal by Löwdin's method, and our own script averages over energy, so counts and shares are approximate.", "A shell's centre is the mean energy of the middle 80% of its filled states, over all its element's atoms, and its marks are the means around their 10% and 90% points. Its count includes its share of the bonds, so a formally empty shell has one too.", "Energies are from the Fermi level, and states are counted down to −12 eV, or −17 for La 5d and Zr 4d. A shell may have gaps between its marks, so its centre is a mean and needn't be a level. Weight in a distant band can pull a mark far out, and the centre too.", "Densities of states are of both spins, and are converged to about 5%, except beside narrow peaks and in dips. Those at the Fermi level are averaged over about 0.1 eV, so beside a steep edge they take in its tail.", "The rest of the states lies in shells that aren't named, such as most elements' outer s, or in no orbital, as between the atoms. Most metals' empty p shells aren't projected on, so their neighbours' counts and shares take in part of that weight.", "The d shell of La is wide enough to take in part of the neighbours' states, so its weight in the filled states and at the Fermi level can be too high.", "The f shell of La is empty in the free atom, so its count is mixed in from other states, and its weight in the filled states and at the Fermi level depends much on the projection."], "caution": "The crystal's structure or ground state is in some doubt; see the notes after the results.", "values": {"filled_shells": {"La 5d": {"electrons_per_atom": 2.4, "centre_eV": -1.26, "lower_mark_eV": -3.6, "upper_mark_eV": -0.2}, "La 4f": {"electrons_per_atom": 0.1, "centre_eV": -0.88, "lower_mark_eV": -3.8, "upper_mark_eV": -0.1}, "Zr 4d": {"electrons_per_atom": 2.9, "centre_eV": -0.8, "lower_mark_eV": -1.8, "upper_mark_eV": -0.2}, "Ag 4d": {"electrons_per_atom": 9.8, "centre_eV": -5.0, "lower_mark_eV": -5.2, "upper_mark_eV": -4.7}}, "states_at_the_fermi_level_per_eV_per_atom": 0.93, "mean_states_per_eV_per_atom_in_ranges_from_the_fermi_level": {"−1.5 to 0 eV": 1.13, "−0.3 to 0 eV": 1.04, "0 to 0.3 eV": 0.93, "0 to 1.5 eV": 1.31}, "shares_at_the_fermi_level_percent": {"La 5d": 55, "Zr 4d": 25, "La 4f": 5, "Ag 4d": 2, "the rest": 14}, "states_at_the_fermi_level_per_eV_per_atom_of_its_element": {"La 5d": 1.01, "La 4f": 0.092, "Zr 4d": 0.91, "Ag 4d": 0.056}}, "structure": {"cell": {"a": 3.57, "c": 9.004}, "sites": [["La", "2g", 0, 0, 0.2634], ["Zr", "1c", 0.5, 0.5, 0], ["Ag", "1d", 0.5, 0.5, 0.5]], "relaxed_in": "r²SCAN", "starting_structure": "a calculated one from the Alexandria database"}, "ground_state": {"method": "r²SCAN", "program": "our DFT code", "energy_above_hull_meV_per_atom": 133, "magnetic_order": "antiferromagnetic"}, "notes_on_the_results": {"notes": ["Within 1.5 eV of the Fermi level the density of states, per eV and atom and averaged over about 0.1 eV, is highest (1.90) at +1.35 eV. Within 1.5 eV of the Fermi level it is lowest (0.40) at −1.45 eV.", "The remaining notes are on the crystal's structure and ground state.", "DFT often gives a metal weak moments that the real one lacks, so this one's may not be real."]}, "run_times": {"this_property": ["Our DFT code, r²SCAN single point with density of states, 2 runs (8 atoms, 7×7×7 k-mesh, 14×14×14 k-mesh for the density of states, spin-polarised): 57 to 72 s each on 16 vCPUs (Intel Xeon)."]}}